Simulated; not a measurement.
{"material": "amorphous Lu₀.₆Zr₀.₄O₁.₀₃N₀.₄₄ on GaN", "family": "amorphous insulators on GaN and silicon carbide", "design": {"channel": "GaN", "host": "Lu", "guest": "Zr", "share": 0.4, "nitrogen": 0.3}, "what": "one periodic stack of amorphous Lu₀.₆Zr₀.₄O₁.₀₃N₀.₄₄ and GaN(0001), with two interfaces", "formula": "Ga120Lu27Zr18H18N143O51", "method": "Quenched from the melt with the learned potential PET-MAD, and partly relaxed in r²SCAN with the channel's inner planes held. The barriers use this stack's line-up, HSE06 edges for the channel, and dielectric-dependent PBE0 edges for the vibrating glass. The channel is two mirrored halves, whose backs are capped with hydrogen and face each other across a gap.", "check_against_measurements": {"summary": "Barriers for holes were compared with 18 photoemission values from three groups, mostly of simple oxides on GaN. A change of insulator within one group's values was 0.63 eV off, against 1.03 eV for predicting no change, but among the metal oxides alone it was hardly better than predicting no change. Barriers for electrons failed the same check (1.6 eV off, no better than no change), and oxynitrides, the interface's own dipole and the other properties are unchecked.", "properties": {"barrier for holes": {"bar": "missed, with an error in a change of 0.63 eV, where 0.5 was allowed and predicting no change gives 1.03", "least_change_taken_as_resolved": "0.65 eV"}}, "failed": {"barrier for electrons": "an error in a change of 1.63 eV, against a bar of 0.50 and 1.60 for predicting no change"}}, "known_limit": "Against 12 measured cases on GaN and SiC, ten of this method's conduction edges were within about 0.8 eV, as often high as low. MgO's was about 3 eV too low, and that of an oxide of Al and Ti 1.5 eV too high. So a change in the barrier for electrons between insulators was no better than predicting none.", "caveats": ["By our own rule, a cell is partly crystallised if its cations' strongest Bragg peak is over half a perfect crystal's. Glassy ones have 0.15 to 0.4 of it, and some lie between.", "The hybrid's gaps of these glasses can miss those of real films by about 2 eV either way. Silica's is 9.9 eV against a measured 8.9 (Afanas'ev and Stesmans, 2000), and MgO's barriers on GaN are 2.3 eV for holes and 0.1 for electrons, against a measured 1.2 and 2.8 (Supardan and colleagues, 2019)."], "quench_ps": 13.8, "partly_crystallised": false, "strongest_bragg_peak_of_the_cations": 0.348, "barriers_ev": {"electrons": 1.483, "holes": -0.755}, "r2scan_gap_at_one_k_point_ev": 0.921, "largest_force_left_ev_angstrom": 0.203, "structure_from_learned_potential": {"lattice_angstrom": [[9.567, 5.524, 0.0], [-9.567, 5.524, 0.0], [0.0, 0.0, 47.608]], "sites_fractional": [["Ga", 0.0024, 0.502, 0.5878], ["Ga", 0.1695, 0.8388, 0.5891], ["Ga", 0.0031, 0.003, 0.5884], ["Ga", 0.1676, 0.3371, 0.5897], ["Ga", 0.3326, 0.6657, 0.5877], ["Ga", 0.3369, 0.1693, 0.5921], ["Ga", 0.5049, 0.5027, 0.5911], ["Ga", 0.6696, 0.8331, 0.588], ["Ga", 0.4981, 0.0026, 0.5895], ["Ga", 0.6686, 0.3352, 0.5818], ["Ga", 0.836, 0.6706, 0.5905], ["Ga", 0.8372, 0.1672, 0.5871], ["N", 0.1677, 0.6701, 0.5751], ["N", 0.3354, 0.0052, 0.5756], ["N", 0.1711, 0.1706, 0.5767], ["N", 0.3378, 0.5004, 0.5765], ["N", 0.5022, 0.8362, 0.5764], ["N", 0.5012, 0.3355, 0.5761], ["N", 0.6678, 0.6665, 0.5758], ["N", 0.8347, 0.999, 0.5751], ["N", 0.6678, 0.1669, 0.5758], ["N", 0.8353, 0.5034, 0.5758], ["N", 0.0014, 0.8355, 0.5755], ["N", 0.0017, 0.3355, 0.5748], ["Ga", 0.1671, 0.6678, 0.5343], ["Ga", 0.3332, 0.0009, 0.5349], ["Ga", 0.1676, 0.1672, 0.5353], ["Ga", 0.334, 0.4996, 0.535], ["Ga", 0.5004, 0.8337, 0.5348], ["Ga", 0.4975, 0.3334, 0.5343], ["Ga", 0.6667, 0.6661, 0.5349], ["Ga", 0.8338, 0.9991, 0.5342], ["Ga", 0.6664, 0.1648, 0.5337], ["Ga", 0.8354, 0.5026, 0.5339], ["Ga", 0.0004, 0.8337, 0.5347], ["Ga", 0.0011, 0.3339, 0.5342], ["N", 0.0, 0.5, 0.5213], ["N", 0.1667, 0.8333, 0.5213], ["N", 0.0, 0.0, 0.5213], ["N", 0.1667, 0.3333, 0.5213], ["N", 0.3333, 0.6667, 0.5213], ["N", 0.3333, 0.1667, 0.5213], ["N", 0.5, 0.5, 0.5213], ["N", 0.6667, 0.8333, 0.5213], ["N", 0.5, 0.0, 0.5213], ["N", 0.6667, 0.3333, 0.5213], ["N", 0.8333, 0.6667, 0.5213], ["N", 0.8333, 0.1667, 0.5213], ["Ga", 0.0, 0.5, 0.4802], ["Ga", 0.1667, 0.8333, 0.4802], ["Ga", 0.0, 0.0, 0.4802], ["Ga", 0.1667, 0.3333, 0.4802], ["Ga", 0.3333, 0.6667, 0.4802], ["Ga", 0.3333, 0.1667, 0.4802], ["Ga", 0.5, 0.5, 0.4802], ["Ga", 0.6667, 0.8333, 0.4802], ["Ga", 0.5, 0.0, 0.4802], ["Ga", 0.6667, 0.3333, 0.4802], ["Ga", 0.8333, 0.6667, 0.4802], ["Ga", 0.8333, 0.1667, 0.4802], ["N", 0.1667, 0.6667, 0.4668], ["N", 0.3333, 1.0, 0.4668], ["N", 0.1667, 0.1667, 0.4668], ["N", 0.3333, 0.5, 0.4668], ["N", 0.5, 0.8333, 0.4668], ["N", 0.5, 0.3333, 0.4668], ["N", 0.6667, 0.6667, 0.4668], ["N", 0.8333, 1.0, 0.4668], ["N", 0.6667, 0.1667, 0.4668], ["N", 0.8333, 0.5, 0.4668], ["N", 0.0, 0.8333, 0.4668], ["N", 1.0, 0.3333, 0.4668], ["Ga", 0.1667, 0.6667, 0.4257], ["Ga", 0.3333, 1.0, 0.4257], ["Ga", 0.1667, 0.1667, 0.4257], ["Ga", 0.3333, 0.5, 0.4257], ["Ga", 0.5, 0.8333, 0.4257], ["Ga", 0.5, 0.3333, 0.4257], ["Ga", 0.6667, 0.6667, 0.4257], ["Ga", 0.8333, 1.0, 0.4257], ["Ga", 0.6667, 0.1667, 0.4257], ["Ga", 0.8333, 0.5, 0.4257], ["Ga", 0.0, 0.8333, 0.4257], ["Ga", 1.0, 0.3333, 0.4257], ["N", 0.0, 0.5, 0.4122], ["N", 0.1667, 0.8333, 0.4122], ["N", 0.0, 0.0, 0.4122], ["N", 0.1667, 0.3333, 0.4122], ["N", 0.3333, 0.6667, 0.4122], ["N", 0.3333, 0.1667, 0.4122], ["N", 0.5, 0.5, 0.4122], ["N", 0.6667, 0.8333, 0.4122], ["N", 0.5, 0.0, 0.4122], ["N", 0.6667, 0.3333, 0.4122], ["N", 0.8333, 0.6667, 0.4122], ["N", 0.8333, 0.1667, 0.4122], ["Ga", 0.0, 0.5, 0.3711], ["Ga", 0.1667, 0.8333, 0.3711], ["Ga", 0.0, 0.0, 0.3711], ["Ga", 0.1667, 0.3333, 0.3711], ["Ga", 0.3333, 0.6667, 0.3711], ["Ga", 0.3333, 0.1667, 0.3711], ["Ga", 0.5, 0.5, 0.3711], ["Ga", 0.6667, 0.8333, 0.3711], ["Ga", 0.5, 0.0, 0.3711], ["Ga", 0.6667, 0.3333, 0.3711], ["Ga", 0.8333, 0.6667, 0.3711], ["Ga", 0.8333, 0.1667, 0.3711], ["N", 0.1667, 0.6667, 0.3577], ["N", 0.3333, 1.0, 0.3577], ["N", 0.1667, 0.1667, 0.3577], ["N", 0.3333, 0.5, 0.3577], ["N", 0.5, 0.8333, 0.3577], ["N", 0.5, 0.3333, 0.3577], ["N", 0.6667, 0.6667, 0.3577], ["N", 0.8333, 1.0, 0.3577], ["N", 0.6667, 0.1667, 0.3577], ["N", 0.8333, 0.5, 0.3577], ["N", 0.0, 0.8333, 0.3577], ["N", 1.0, 0.3333, 0.3577], ["H", 0.3333, 1.0, 0.3363], ["H", 0.1667, 0.1667, 0.3363], ["H", 0.3333, 0.5, 0.3363], ["H", 0.5, 0.8333, 0.3363], ["H", 0.6667, 0.6667, 0.3363], ["H", 0.6667, 0.1667, 0.3363], ["H", 0.8333, 0.5, 0.3363], ["H", 0.0, 0.8333, 0.3363], ["H", 1.0, 0.3333, 0.3363], ["Ga", 0.0026, 0.51, 0.9943], ["Ga", 0.1698, 0.8339, 0.0065], ["Ga", 0.0012, 0.0041, 0.007], ["Ga", 0.1571, 0.332, 0.9983], ["Ga", 0.339, 0.6671, 0.9993], ["Ga", 0.335, 0.1698, 0.0008], ["Ga", 0.4942, 0.5025, 0.0059], ["Ga", 0.6632, 0.8387, 0.9977], ["Ga", 0.4972, 0.9945, 0.9955], ["Ga", 0.6648, 0.337, 0.0004], ["Ga", 0.8267, 0.6642, 0.9979], ["Ga", 0.8327, 0.1726, 0.0073], ["N", 0.1695, 0.6668, 0.0131], ["N", 0.3352, 0.003, 0.0134], ["N", 0.1674, 0.1693, 0.0141], ["N", 0.3237, 0.4926, 0.0147], ["N", 0.5018, 0.8373, 0.014], ["N", 0.4981, 0.3363, 0.0147], ["N", 0.6646, 0.6715, 0.0125], ["N", 0.8338, 0.0031, 0.0141], ["N", 0.6611, 0.1655, 0.0128], ["N", 0.8352, 0.5044, 0.0124], ["N", 0.9979, 0.8328, 0.0122], ["N", 0.9975, 0.3428, 0.0136], ["Ga", 0.1669, 0.664, 0.0547], ["Ga", 0.336, 0.0016, 0.055], ["Ga", 0.169, 0.1695, 0.0554], ["Ga", 0.3313, 0.4994, 0.0554], ["Ga", 0.5001, 0.8341, 0.0541], ["Ga", 0.5003, 0.3334, 0.0556], ["Ga", 0.6675, 0.6685, 0.0546], ["Ga", 0.8313, 0.9988, 0.0562], ["Ga", 0.6634, 0.1658, 0.0549], ["Ga", 0.8348, 0.5004, 0.0536], ["Ga", 0.9987, 0.8314, 0.0558], ["Ga", 0.0018, 0.337, 0.0549], ["N", 0.0, 0.5, 0.068], ["N", 0.1667, 0.8333, 0.068], ["N", 0.0, 0.0, 0.068], ["N", 0.1667, 0.3333, 0.068], ["N", 0.3333, 0.6667, 0.068], ["N", 0.3333, 0.1667, 0.068], ["N", 0.5, 0.5, 0.068], ["N", 0.6667, 0.8333, 0.068], ["N", 0.5, 0.0, 0.068], ["N", 0.6667, 0.3333, 0.068], ["N", 0.8333, 0.6667, 0.068], ["N", 0.8333, 0.1667, 0.068], ["Ga", 0.0, 0.5, 0.1091], ["Ga", 0.1667, 0.8333, 0.1091], ["Ga", 0.0, 0.0, 0.1091], ["Ga", 0.1667, 0.3333, 0.1091], ["Ga", 0.3333, 0.6667, 0.1091], ["Ga", 0.3333, 0.1667, 0.1091], ["Ga", 0.5, 0.5, 0.1091], ["Ga", 0.6667, 0.8333, 0.1091], ["Ga", 0.5, 0.0, 0.1091], ["Ga", 0.6667, 0.3333, 0.1091], ["Ga", 0.8333, 0.6667, 0.1091], ["Ga", 0.8333, 0.1667, 0.1091], ["N", 0.1667, 0.6667, 0.1226], ["N", 0.3333, 1.0, 0.1226], ["N", 0.1667, 0.1667, 0.1226], ["N", 0.3333, 0.5, 0.1226], ["N", 0.5, 0.8333, 0.1226], ["N", 0.5, 0.3333, 0.1226], ["N", 0.6667, 0.6667, 0.1226], ["N", 0.8333, 1.0, 0.1226], ["N", 0.6667, 0.1667, 0.1226], ["N", 0.8333, 0.5, 0.1226], ["N", 0.0, 0.8333, 0.1226], ["N", 1.0, 0.3333, 0.1226], ["Ga", 0.1667, 0.6667, 0.1637], ["Ga", 0.3333, 1.0, 0.1637], ["Ga", 0.1667, 0.1667, 0.1637], ["Ga", 0.3333, 0.5, 0.1637], ["Ga", 0.5, 0.8333, 0.1637], ["Ga", 0.5, 0.3333, 0.1637], ["Ga", 0.6667, 0.6667, 0.1637], ["Ga", 0.8333, 1.0, 0.1637], ["Ga", 0.6667, 0.1667, 0.1637], ["Ga", 0.8333, 0.5, 0.1637], ["Ga", 0.0, 0.8333, 0.1637], ["Ga", 1.0, 0.3333, 0.1637], ["N", 0.0, 0.5, 0.1771], ["N", 0.1667, 0.8333, 0.1771], ["N", 0.0, 0.0, 0.1771], ["N", 0.1667, 0.3333, 0.1771], ["N", 0.3333, 0.6667, 0.1771], ["N", 0.3333, 0.1667, 0.1771], ["N", 0.5, 0.5, 0.1771], ["N", 0.6667, 0.8333, 0.1771], ["N", 0.5, 0.0, 0.1771], ["N", 0.6667, 0.3333, 0.1771], ["N", 0.8333, 0.6667, 0.1771], ["N", 0.8333, 0.1667, 0.1771], ["Ga", 0.0, 0.5, 0.2182], ["Ga", 0.1667, 0.8333, 0.2182], ["Ga", 0.0, 0.0, 0.2182], ["Ga", 0.1667, 0.3333, 0.2182], ["Ga", 0.3333, 0.6667, 0.2182], ["Ga", 0.3333, 0.1667, 0.2182], ["Ga", 0.5, 0.5, 0.2182], ["Ga", 0.6667, 0.8333, 0.2182], ["Ga", 0.5, 0.0, 0.2182], ["Ga", 0.6667, 0.3333, 0.2182], ["Ga", 0.8333, 0.6667, 0.2182], ["Ga", 0.8333, 0.1667, 0.2182], ["N", 0.1667, 0.6667, 0.2317], ["N", 0.3333, 1.0, 0.2317], ["N", 0.1667, 0.1667, 0.2317], ["N", 0.3333, 0.5, 0.2317], ["N", 0.5, 0.8333, 0.2317], ["N", 0.5, 0.3333, 0.2317], ["N", 0.6667, 0.6667, 0.2317], ["N", 0.8333, 1.0, 0.2317], ["N", 0.6667, 0.1667, 0.2317], ["N", 0.8333, 0.5, 0.2317], ["N", 0.0, 0.8333, 0.2317], ["N", 1.0, 0.3333, 0.2317], ["H", 0.3333, 1.0, 0.2531], ["H", 0.1667, 0.1667, 0.2531], ["H", 0.3333, 0.5, 0.2531], ["H", 0.5, 0.8333, 0.2531], ["H", 0.6667, 0.6667, 0.2531], ["H", 0.6667, 0.1667, 0.2531], ["H", 0.8333, 0.5, 0.2531], ["H", 0.0, 0.8333, 0.2531], ["H", 1.0, 0.3333, 0.2531], ["N", 0.1734, 0.8475, 0.629], ["Zr", 0.6833, 0.6735, 0.6549], ["N", 0.1026, 0.2917, 0.816], ["O", 0.3209, 0.6476, 0.8121], ["O", 0.5281, 0.1295, 0.8925], ["O", 0.6372, 0.4529, 0.9007], ["O", 0.3881, 0.1361, 0.7523], ["O", 0.0083, 0.5004, 0.6265], ["N", 0.4786, 0.1607, 0.6867], ["O", 0.1166, 0.4988, 0.6778], ["O", 0.6571, 0.9796, 0.6776], ["N", 0.3803, 0.6482, 0.963], ["N", 0.6209, 0.0296, 0.733], ["Lu", 0.0684, 0.0078, 0.8905], ["Zr", 0.2848, 0.6418, 0.7697], ["Zr", 0.0516, 0.3076, 0.8627], ["O", 0.5183, 0.0795, 0.7962], ["O", 0.6707, 0.8316, 0.6282], ["Lu", 0.3298, 0.4649, 0.8218], ["O", 0.0248, 0.8627, 0.7319], ["N", 0.2914, 0.711, 0.9108], ["Zr", 0.2276, 0.2248, 0.9363], ["O", 0.2749, 0.4538, 0.7713], ["O", 0.3368, 0.175, 0.9624], ["Lu", 0.1812, 0.1962, 0.6526], ["Lu", 0.7965, 0.4844, 0.9357], ["Lu", 0.8572, 0.4904, 0.6878], ["Zr", 0.7076, 0.1953, 0.8189], ["Zr", 0.8304, 0.0096, 0.654], ["N", 0.992, 0.1084, 0.8642], ["O", 0.07, 0.5559, 0.7777], ["Lu", 0.3841, 0.0446, 0.8609], ["Lu", 0.5394, 0.8202, 0.8218], ["O", 0.359, 0.6534, 0.7277], ["Lu", 0.1569, 0.9999, 0.7661], ["O", 0.0213, 0.6964, 0.6754], ["O", 0.7464, 0.3403, 0.722], ["Zr", 0.3263, 0.1799, 0.7105], ["O", 0.1201, 0.9248, 0.8535], ["Lu", 0.5165, 0.3463, 0.6593], ["N", 0.8382, 0.6876, 0.6296], ["Lu", 0.4982, 0.5382, 0.8899], ["O", 0.7577, 0.2715, 0.9225], ["Lu", 0.71, 0.3284, 0.8808], ["O", 0.9311, 0.5455, 0.8961], ["O", 0.0045, 0.0108, 0.6284], ["Zr", 0.7107, 0.5969, 0.8024], ["Lu", 0.1552, 0.7837, 0.7127], ["N", 0.109, 0.2967, 0.9606], ["Zr", 0.8795, 0.4233, 0.7554], ["O", 0.165, 0.1642, 0.7378], ["Lu", 0.3066, 0.6749, 0.8655], ["Zr", 0.9758, 0.3283, 0.6522], ["O", 0.6938, 0.5412, 0.686], ["Lu", 0.4661, 0.2407, 0.7957], ["O", 0.0438, 0.3381, 0.906], ["O", 0.9417, 0.2785, 0.7534], ["O", 0.7688, 0.5827, 0.7635], ["O", 0.6385, 0.3408, 0.9632], ["Lu", 0.0941, 0.7017, 0.9232], ["O", 0.9665, 0.5937, 0.7259], ["O", 0.5598, 0.227, 0.8405], ["O", 0.8479, 0.1561, 0.6252], ["Zr", 0.1665, 0.6726, 0.6489], ["Lu", 0.5125, 0.163, 0.9356], ["N", 0.967, 0.796, 0.905], ["Lu", 0.8165, 0.6905, 0.7261], ["O", 0.5342, 0.5061, 0.63], ["O", 0.5096, 0.6621, 0.8512], ["N", 0.7892, 0.3006, 0.6666], ["O", 0.6949, 0.7671, 0.7996], ["O", 0.4323, 0.8916, 0.8497], ["Lu", 0.765, 0.9463, 0.7736], ["N", 0.2646, 0.451, 0.8658], ["O", 0.2588, 0.8372, 0.7535], ["Zr", 0.6592, 0.1621, 0.6973], ["O", 0.3466, 0.4169, 0.9233], ["Lu", 0.0591, 0.0705, 0.8247], ["O", 0.7004, 0.8867, 0.9607], ["N", 0.3569, 0.182, 0.6317], ["N", 0.8491, 0.6104, 0.8323], ["O", 0.2737, 0.1252, 0.9049], ["Zr", 0.3433, 0.0099, 0.6554], ["Lu", 0.9717, 0.5091, 0.8191], ["Zr", 0.4821, 0.8045, 0.9366], ["O", 0.5105, 0.4432, 0.8081], ["N", 0.9876, 0.0366, 0.7806], ["Lu", 0.5708, 0.8289, 0.7145], ["O", 0.2584, 0.1134, 0.8061], ["Lu", 0.9118, 0.2043, 0.9344], ["O", 0.5108, 0.6811, 0.6777], ["Zr", 0.4656, 0.988, 0.7594], ["O", 0.6035, 0.7332, 0.9123], ["N", 0.9864, 0.166, 0.677], ["Zr", 0.9788, 0.7093, 0.8653], ["Zr", 0.0902, 0.2624, 0.7728], ["O", 0.8642, 0.3231, 0.8484], ["O", 0.151, 0.3386, 0.6283], ["N", 0.7734, 0.3595, 0.7929], ["Lu", 0.4917, 0.8303, 0.6489], ["O", 0.9826, 0.0513, 0.9288], ["N", 0.3204, 0.8193, 0.6769], ["Lu", 0.8073, 0.8172, 0.9318], ["O", 0.8161, 0.6702, 0.9597], ["O", 0.7255, 0.0274, 0.8113], ["Lu", 0.3123, 0.5208, 0.6925], ["O", 0.3234, 0.6667, 0.6266], ["Zr", 0.0026, 0.8428, 0.651], ["Lu", 0.2063, 0.4998, 0.9344], ["O", 0.4901, 0.8225, 0.7744], ["N", 0.4851, 0.9793, 0.9567], ["O", 0.7553, 0.8456, 0.7331], ["N", 0.8462, 0.8507, 0.6774], ["O", 0.11, 0.6436, 0.8511], ["N", 0.0188, 0.5427, 0.9554], ["Lu", 0.9857, 0.0178, 0.7104], ["N", 0.3481, 0.3394, 0.6857], ["O", 0.4906, 0.0013, 0.6284], ["N", 0.176, 0.0208, 0.6841]]}, "structure_after_r2scan": {"lattice_angstrom": [[9.567, 5.524, 0.0], [-9.567, 5.524, 0.0], [0.0, 0.0, 47.608]], "sites_fractional": [["Ga", 0.0027, 0.4974, 0.5879], ["Ga", 0.1703, 0.8347, 0.5895], ["Ga", 0.0045, 0.9991, 0.589], ["Ga", 0.1691, 0.3333, 0.5898], ["Ga", 0.3345, 0.6625, 0.588], ["Ga", 0.3394, 0.1652, 0.5923], ["Ga", 0.5062, 0.4987, 0.5916], ["Ga", 0.6701, 0.8289, 0.5888], ["Ga", 0.4993, 0.9974, 0.5903], ["Ga", 0.6693, 0.3323, 0.5827], ["Ga", 0.8369, 0.6676, 0.5912], ["Ga", 0.8381, 0.1626, 0.5874], ["N", 0.1687, 0.6658, 0.5752], ["N", 0.3374, 0.0008, 0.5757], ["N", 0.1721, 0.1667, 0.5766], ["N", 0.3392, 0.4971, 0.5764], ["N", 0.5037, 0.8326, 0.5762], ["N", 0.5023, 0.3327, 0.5758], ["N", 0.6687, 0.663, 0.5759], ["N", 0.8356, 0.9947, 0.5751], ["N", 0.6688, 0.1637, 0.5762], ["N", 0.8362, 0.5003, 0.5758], ["N", 0.0025, 0.8323, 0.5755], ["N", 0.0024, 0.3312, 0.5747], ["Ga", 0.1673, 0.6676, 0.5347], ["Ga", 0.3335, 0.0004, 0.5353], ["Ga", 0.1676, 0.1666, 0.5356], ["Ga", 0.3343, 0.4992, 0.5353], ["Ga", 0.5006, 0.8334, 0.5351], ["Ga", 0.4978, 0.3332, 0.5346], ["Ga", 0.6668, 0.6658, 0.5353], ["Ga", 0.8339, 0.9983, 0.5345], ["Ga", 0.6663, 0.1644, 0.5343], ["Ga", 0.8353, 0.5024, 0.5343], ["Ga", 0.0004, 0.8333, 0.5351], ["Ga", 0.0011, 0.3334, 0.5344], ["N", 0.0, 0.5, 0.5213], ["N", 0.1667, 0.8333, 0.5213], ["N", 0.0, 0.0, 0.5213], ["N", 0.1667, 0.3333, 0.5213], ["N", 0.3333, 0.6667, 0.5213], ["N", 0.3333, 0.1667, 0.5213], ["N", 0.5, 0.5, 0.5213], ["N", 0.6667, 0.8333, 0.5213], ["N", 0.5, 0.0, 0.5213], ["N", 0.6667, 0.3333, 0.5213], ["N", 0.8333, 0.6667, 0.5213], ["N", 0.8333, 0.1667, 0.5213], ["Ga", 0.0, 0.5, 0.4802], ["Ga", 0.1667, 0.8333, 0.4802], ["Ga", 0.0, 0.0, 0.4802], ["Ga", 0.1667, 0.3333, 0.4802], ["Ga", 0.3333, 0.6667, 0.4802], ["Ga", 0.3333, 0.1667, 0.4802], ["Ga", 0.5, 0.5, 0.4802], ["Ga", 0.6667, 0.8333, 0.4802], ["Ga", 0.5, 0.0, 0.4802], ["Ga", 0.6667, 0.3333, 0.4802], ["Ga", 0.8333, 0.6667, 0.4802], ["Ga", 0.8333, 0.1667, 0.4802], ["N", 0.1667, 0.6667, 0.4668], ["N", 0.3333, 1.0, 0.4668], ["N", 0.1667, 0.1667, 0.4668], ["N", 0.3333, 0.5, 0.4668], ["N", 0.5, 0.8333, 0.4668], ["N", 0.5, 0.3333, 0.4668], ["N", 0.6667, 0.6667, 0.4668], ["N", 0.8333, 1.0, 0.4668], ["N", 0.6667, 0.1667, 0.4668], ["N", 0.8333, 0.5, 0.4668], ["N", 0.0, 0.8333, 0.4668], ["N", 1.0, 0.3333, 0.4668], ["Ga", 0.1667, 0.6667, 0.4257], ["Ga", 0.3333, 1.0, 0.4257], ["Ga", 0.1667, 0.1667, 0.4257], ["Ga", 0.3333, 0.5, 0.4257], ["Ga", 0.5, 0.8333, 0.4257], ["Ga", 0.5, 0.3333, 0.4257], ["Ga", 0.6667, 0.6667, 0.4257], ["Ga", 0.8333, 1.0, 0.4257], ["Ga", 0.6667, 0.1667, 0.4257], ["Ga", 0.8333, 0.5, 0.4257], ["Ga", 0.0, 0.8333, 0.4257], ["Ga", 1.0, 0.3333, 0.4257], ["N", 0.0, 0.5, 0.4122], ["N", 0.1667, 0.8333, 0.4122], ["N", 0.0, 0.0, 0.4122], ["N", 0.1667, 0.3333, 0.4122], ["N", 0.3333, 0.6667, 0.4122], ["N", 0.3333, 0.1667, 0.4122], ["N", 0.5, 0.5, 0.4122], ["N", 0.6667, 0.8333, 0.4122], ["N", 0.5, 0.0, 0.4122], ["N", 0.6667, 0.3333, 0.4122], ["N", 0.8333, 0.6667, 0.4122], ["N", 0.8333, 0.1667, 0.4122], ["Ga", 0.0, 0.5, 0.3711], ["Ga", 0.1667, 0.8333, 0.3711], ["Ga", 0.0, 0.0, 0.3711], ["Ga", 0.1667, 0.3333, 0.3711], ["Ga", 0.3333, 0.6667, 0.3711], ["Ga", 0.3333, 0.1667, 0.3711], ["Ga", 0.5, 0.5, 0.3711], ["Ga", 0.6667, 0.8333, 0.3711], ["Ga", 0.5, 0.0, 0.3711], ["Ga", 0.6667, 0.3333, 0.3711], ["Ga", 0.8333, 0.6667, 0.3711], ["Ga", 0.8333, 0.1667, 0.3711], ["N", 0.1667, 0.6667, 0.3577], ["N", 0.3333, 1.0, 0.3577], ["N", 0.1667, 0.1667, 0.3577], ["N", 0.3333, 0.5, 0.3577], ["N", 0.5, 0.8333, 0.3577], ["N", 0.5, 0.3333, 0.3577], ["N", 0.6667, 0.6667, 0.3577], ["N", 0.8333, 1.0, 0.3577], ["N", 0.6667, 0.1667, 0.3577], ["N", 0.8333, 0.5, 0.3577], ["N", 0.0, 0.8333, 0.3577], ["N", 1.0, 0.3333, 0.3577], ["H", 0.3333, 1.0, 0.3363], ["H", 0.1667, 0.1667, 0.3363], ["H", 0.3333, 0.5, 0.3363], ["H", 0.5, 0.8333, 0.3363], ["H", 0.6667, 0.6667, 0.3363], ["H", 0.6667, 0.1667, 0.3363], ["H", 0.8333, 0.5, 0.3363], ["H", 0.0, 0.8333, 0.3363], ["H", 1.0, 0.3333, 0.3363], ["Ga", 0.0008, 0.5063, 0.9954], ["Ga", 0.1705, 0.8362, 0.0053], ["Ga", 0.0012, 0.0057, 0.0052], ["Ga", 0.1528, 0.3285, 0.9999], ["Ga", 0.3372, 0.6627, 0.9997], ["Ga", 0.3368, 0.1732, 0.0028], ["Ga", 0.4823, 0.5196, 0.9968], ["Ga", 0.6665, 0.8406, 0.9978], ["Ga", 0.4926, 0.9899, 0.9952], ["Ga", 0.6579, 0.3343, 0.9983], ["Ga", 0.8205, 0.6575, 0.9977], ["Ga", 0.8315, 0.1728, 0.0065], ["N", 0.1701, 0.669, 0.0129], ["N", 0.3357, 0.0032, 0.0141], ["N", 0.1662, 0.1672, 0.0152], ["N", 0.3158, 0.4893, 0.0161], ["N", 0.5013, 0.835, 0.0138], ["N", 0.4986, 0.3483, 0.0124], ["N", 0.6623, 0.6717, 0.012], ["N", 0.8342, 0.0045, 0.0142], ["N", 0.6579, 0.1633, 0.0122], ["N", 0.8309, 0.4993, 0.0122], ["N", 0.9958, 0.8318, 0.0113], ["N", 0.9942, 0.341, 0.0147], ["Ga", 0.1675, 0.6645, 0.0543], ["Ga", 0.3357, 0.0013, 0.0549], ["Ga", 0.1681, 0.1687, 0.0556], ["Ga", 0.3322, 0.4985, 0.0553], ["Ga", 0.5001, 0.834, 0.0539], ["Ga", 0.5012, 0.3379, 0.0535], ["Ga", 0.6647, 0.6665, 0.0532], ["Ga", 0.8315, 0.9989, 0.0557], ["Ga", 0.6628, 0.166, 0.054], ["Ga", 0.8335, 0.4991, 0.0531], ["Ga", 0.998, 0.8313, 0.0549], ["Ga", 0.0014, 0.3366, 0.055], ["N", 0.0, 0.5, 0.068], ["N", 0.1667, 0.8333, 0.068], ["N", 0.0, 0.0, 0.068], ["N", 0.1667, 0.3333, 0.068], ["N", 0.3333, 0.6667, 0.068], ["N", 0.3333, 0.1667, 0.068], ["N", 0.5, 0.5, 0.068], ["N", 0.6667, 0.8333, 0.068], ["N", 0.5, 0.0, 0.068], ["N", 0.6667, 0.3333, 0.068], ["N", 0.8333, 0.6667, 0.068], ["N", 0.8333, 0.1667, 0.068], ["Ga", 0.0, 0.5, 0.1091], ["Ga", 0.1667, 0.8333, 0.1091], ["Ga", 0.0, 0.0, 0.1091], ["Ga", 0.1667, 0.3333, 0.1091], ["Ga", 0.3333, 0.6667, 0.1091], ["Ga", 0.3333, 0.1667, 0.1091], ["Ga", 0.5, 0.5, 0.1091], ["Ga", 0.6667, 0.8333, 0.1091], ["Ga", 0.5, 0.0, 0.1091], ["Ga", 0.6667, 0.3333, 0.1091], ["Ga", 0.8333, 0.6667, 0.1091], ["Ga", 0.8333, 0.1667, 0.1091], ["N", 0.1667, 0.6667, 0.1226], ["N", 0.3333, 1.0, 0.1226], ["N", 0.1667, 0.1667, 0.1226], ["N", 0.3333, 0.5, 0.1226], ["N", 0.5, 0.8333, 0.1226], ["N", 0.5, 0.3333, 0.1226], ["N", 0.6667, 0.6667, 0.1226], ["N", 0.8333, 1.0, 0.1226], ["N", 0.6667, 0.1667, 0.1226], ["N", 0.8333, 0.5, 0.1226], ["N", 0.0, 0.8333, 0.1226], ["N", 1.0, 0.3333, 0.1226], ["Ga", 0.1667, 0.6667, 0.1637], ["Ga", 0.3333, 1.0, 0.1637], ["Ga", 0.1667, 0.1667, 0.1637], ["Ga", 0.3333, 0.5, 0.1637], ["Ga", 0.5, 0.8333, 0.1637], ["Ga", 0.5, 0.3333, 0.1637], ["Ga", 0.6667, 0.6667, 0.1637], ["Ga", 0.8333, 1.0, 0.1637], ["Ga", 0.6667, 0.1667, 0.1637], ["Ga", 0.8333, 0.5, 0.1637], ["Ga", 0.0, 0.8333, 0.1637], ["Ga", 1.0, 0.3333, 0.1637], ["N", 0.0, 0.5, 0.1771], ["N", 0.1667, 0.8333, 0.1771], ["N", 0.0, 0.0, 0.1771], ["N", 0.1667, 0.3333, 0.1771], ["N", 0.3333, 0.6667, 0.1771], ["N", 0.3333, 0.1667, 0.1771], ["N", 0.5, 0.5, 0.1771], ["N", 0.6667, 0.8333, 0.1771], ["N", 0.5, 0.0, 0.1771], ["N", 0.6667, 0.3333, 0.1771], ["N", 0.8333, 0.6667, 0.1771], ["N", 0.8333, 0.1667, 0.1771], ["Ga", 0.0, 0.5, 0.2182], ["Ga", 0.1667, 0.8333, 0.2182], ["Ga", 0.0, 0.0, 0.2182], ["Ga", 0.1667, 0.3333, 0.2182], ["Ga", 0.3333, 0.6667, 0.2182], ["Ga", 0.3333, 0.1667, 0.2182], ["Ga", 0.5, 0.5, 0.2182], ["Ga", 0.6667, 0.8333, 0.2182], ["Ga", 0.5, 0.0, 0.2182], ["Ga", 0.6667, 0.3333, 0.2182], ["Ga", 0.8333, 0.6667, 0.2182], ["Ga", 0.8333, 0.1667, 0.2182], ["N", 0.1667, 0.6667, 0.2317], ["N", 0.3333, 1.0, 0.2317], ["N", 0.1667, 0.1667, 0.2317], ["N", 0.3333, 0.5, 0.2317], ["N", 0.5, 0.8333, 0.2317], ["N", 0.5, 0.3333, 0.2317], ["N", 0.6667, 0.6667, 0.2317], ["N", 0.8333, 1.0, 0.2317], ["N", 0.6667, 0.1667, 0.2317], ["N", 0.8333, 0.5, 0.2317], ["N", 0.0, 0.8333, 0.2317], ["N", 1.0, 0.3333, 0.2317], ["H", 0.3333, 1.0, 0.2531], ["H", 0.1667, 0.1667, 0.2531], ["H", 0.3333, 0.5, 0.2531], ["H", 0.5, 0.8333, 0.2531], ["H", 0.6667, 0.6667, 0.2531], ["H", 0.6667, 0.1667, 0.2531], ["H", 0.8333, 0.5, 0.2531], ["H", 0.0, 0.8333, 0.2531], ["H", 1.0, 0.3333, 0.2531], ["N", 0.174, 0.8365, 0.6289], ["Zr", 0.6863, 0.6601, 0.656], ["N", 0.1442, 0.2688, 0.8169], ["O", 0.3429, 0.6132, 0.8099], ["O", 0.5081, 0.0994, 0.8907], ["O", 0.6446, 0.4222, 0.8988], ["O", 0.3964, 0.1151, 0.7531], ["O", 0.0087, 0.4892, 0.6261], ["N", 0.4809, 0.1489, 0.6863], ["O", 0.1155, 0.487, 0.6777], ["O", 0.6638, 0.965, 0.6781], ["N", 0.4091, 0.6147, 0.9672], ["N", 0.6093, 0.0076, 0.7302], ["Lu", 0.0841, 0.9811, 0.8931], ["Zr", 0.2859, 0.6114, 0.7691], ["Zr", 0.0719, 0.2813, 0.8632], ["O", 0.5537, 0.0617, 0.7934], ["O", 0.672, 0.8201, 0.6284], ["Lu", 0.3589, 0.4436, 0.8257], ["O", 0.0462, 0.8459, 0.7303], ["N", 0.3016, 0.6852, 0.9145], ["Zr", 0.2161, 0.2011, 0.939], ["O", 0.2631, 0.4244, 0.7618], ["O", 0.3282, 0.1572, 0.965], ["Lu", 0.1883, 0.1888, 0.6524], ["Lu", 0.8021, 0.461, 0.9335], ["Lu", 0.8655, 0.473, 0.6889], ["Zr", 0.7399, 0.1757, 0.815], ["Zr", 0.8348, 0.9975, 0.6542], ["N", 0.0186, 0.0847, 0.865], ["O", 0.0756, 0.5274, 0.7793], ["Lu", 0.3912, 0.0065, 0.8534], ["Lu", 0.5539, 0.7849, 0.8214], ["O", 0.3336, 0.6502, 0.7252], ["Lu", 0.1735, 0.9699, 0.7652], ["O", 0.026, 0.6856, 0.6768], ["O", 0.7612, 0.3143, 0.7226], ["Zr", 0.3307, 0.1676, 0.7106], ["O", 0.153, 0.8983, 0.859], ["Lu", 0.5259, 0.3358, 0.6598], ["N", 0.8411, 0.6769, 0.63], ["Lu", 0.5016, 0.5095, 0.8924], ["O", 0.7648, 0.2453, 0.9198], ["Lu", 0.6994, 0.2809, 0.879], ["O", 0.9667, 0.5359, 0.8988], ["O", 0.0093, 0.9999, 0.6285], ["Zr", 0.7321, 0.5587, 0.8026], ["Lu", 0.1749, 0.7422, 0.7144], ["N", 0.0916, 0.271, 0.9633], ["Zr", 0.8819, 0.4044, 0.7573], ["O", 0.167, 0.1409, 0.7384], ["Lu", 0.322, 0.6511, 0.8687], ["Zr", 0.9762, 0.3151, 0.6519], ["O", 0.7031, 0.5293, 0.6863], ["Lu", 0.4943, 0.2187, 0.7953], ["O", 0.0558, 0.305, 0.9072], ["O", 0.9166, 0.2321, 0.7676], ["O", 0.7926, 0.5666, 0.7622], ["O", 0.6365, 0.3121, 0.9607], ["Lu", 0.1102, 0.6958, 0.9264], ["O", 0.9822, 0.5657, 0.7268], ["O", 0.5898, 0.1904, 0.8385], ["O", 0.852, 0.1443, 0.625], ["Zr", 0.1679, 0.662, 0.6485], ["Lu", 0.4825, 0.1321, 0.934], ["N", 0.9611, 0.7681, 0.9062], ["Lu", 0.8381, 0.6817, 0.7255], ["O", 0.5382, 0.4969, 0.63], ["O", 0.5218, 0.6368, 0.8534], ["N", 0.7892, 0.2889, 0.6654], ["O", 0.7055, 0.7268, 0.8002], ["O", 0.4425, 0.8532, 0.8483], ["Lu", 0.798, 0.9141, 0.7779], ["N", 0.2836, 0.4275, 0.8688], ["O", 0.257, 0.8141, 0.7571], ["Zr", 0.6594, 0.1434, 0.6962], ["O", 0.3476, 0.3932, 0.9267], ["Lu", 0.1035, 0.052, 0.8268], ["O", 0.7063, 0.8877, 0.9603], ["N", 0.364, 0.1747, 0.6313], ["N", 0.8746, 0.598, 0.8337], ["O", 0.2772, 0.0978, 0.9128], ["Zr", 0.3445, 0.9991, 0.6556], ["Lu", 0.9889, 0.4913, 0.821], ["Zr", 0.4864, 0.7792, 0.9388], ["O", 0.528, 0.4148, 0.8095], ["N", 0.0177, 0.011, 0.7846], ["Lu", 0.5809, 0.8108, 0.7182], ["O", 0.2996, 0.0699, 0.8121], ["Lu", 0.9056, 0.1724, 0.934], ["O", 0.513, 0.6663, 0.68], ["Zr", 0.4701, 0.9585, 0.7593], ["O", 0.6018, 0.7101, 0.9145], ["N", 0.9904, 0.1553, 0.6769], ["Zr", 0.9969, 0.6848, 0.868], ["Zr", 0.0976, 0.2352, 0.775], ["O", 0.8857, 0.2963, 0.8467], ["O", 0.1545, 0.3303, 0.628], ["N", 0.7699, 0.3572, 0.7944], ["Lu", 0.4941, 0.8173, 0.6509], ["O", 0.9885, 0.0262, 0.9308], ["N", 0.3211, 0.8079, 0.6756], ["Lu", 0.8102, 0.7967, 0.932], ["O", 0.8036, 0.6424, 0.9596], ["O", 0.7381, 0.9925, 0.8125], ["Lu", 0.3098, 0.5045, 0.6933], ["O", 0.3272, 0.6583, 0.6265], ["Zr", 0.0063, 0.83, 0.652], ["Lu", 0.2024, 0.4723, 0.9349], ["O", 0.5022, 0.7904, 0.7694], ["N", 0.4596, 0.9466, 0.9568], ["O", 0.7784, 0.8384, 0.7343], ["N", 0.8498, 0.8381, 0.6775], ["O", 0.1303, 0.6196, 0.8522], ["N", 0.0266, 0.5324, 0.9569], ["Lu", 0.9961, 0.0037, 0.7098], ["N", 0.3551, 0.3292, 0.6861], ["O", 0.4947, 0.9884, 0.6288], ["N", 0.1817, 0.0167, 0.6824]]}, "definitions": "The barrier for holes is the channel's valence edge less the insulator's, and that for electrons is the insulator's conduction edge less the channel's. By our own rule, the glass's valence edge passes over one filled level for every 20 anions, which in oxides usually puts it 0.2 to 0.7 eV under the highest, and with nitrogen can put it further. Its conduction edge passes over up to as many empty levels that are spread over fewer than ten atoms.", "run_times": ["r²SCAN and HSE06 on the channel's crystal (4 atoms): 11 s on 16 vCPUs (Intel Xeon).", "melt, quench and vibrations of the glass with PET-MAD, 6 runs (99 atoms): 1,496 to 2,060 s each on 4 vCPUs (AMD EPYC).", "r²SCAN relaxation of the glass in the DFT code, 6 runs (99 atoms): 400 to 1,873 s each on 16 vCPUs (Intel Xeon).", "levels of the glass in the DFT code, once with HSE06 and twice with dielectric-dependent PBE0, 6 runs (99 atoms): 741 to 2,128 s each on 16 vCPUs (Intel Xeon).", "melt and quench of the insulator on the channel with PET-MAD, 10 runs (287 atoms): 1,077 to 1,983 s each on 16 vCPUs (AMD EPYC).", "r²SCAN relaxation of the stack in the DFT code, 10 runs (377 atoms): 534 to 1,652 s each on 16 vCPUs (Intel Xeon)."]}